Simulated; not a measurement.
{"molecule": "V(NH2)", "what": "The cross section and rate for the ionisation of amidovanadium by electrons, with its polarisability, in the gas", "formula": "H2NV", "ligands": {"NH2": "amido"}, "about": "Each species is calculated as one molecule in vacuum, in its lowest form found. Molecules are chosen to fill series, and some have never been made.", "series": ["The ions of M(NH2), in the gas", "The ions of VX, in the gas", "The ions of V(NH2)ₙ, in the gas"], "method": {"structure": "The lowest form found of the neutral, a quintet, from starts that the learned potential OrbMol-v2 proposed. It was relaxed in ωB97X-D3(BJ), in PySCF.", "cross_section": "The binary-encounter-Bethe (BEB) model of Kim and Rudd (Phys. Rev. A 50, 3954), a formula with no fitted constant, on the binding and kinetic energies of Hartree–Fock orbitals from PySCF 2.15.1. Those are in def2-TZVP. The level with the largest share (84%) of the orbital that ωB97X-D3(BJ)'s ion lacks is moved to ωB97M-V's vertical ionisation energy, as is any that lies above that, and the others keep Hartree–Fock's energies, which are often too deep. The rates depend strongly on those levels, so they're rougher than the peak. It's the total over all the ions that a collision gives, but leaves out excitation followed by autoionisation. Orbitals of like energies are listed together. Atoms beyond Ne have that basis uncontracted, and SBKJC core potentials, after Huo and Kim (Chem. Phys. Lett. 319, 576). Ionisation from those cores is left out.", "on_G₀W₀'s_levels": "The same sum, on ωB97X-D3(BJ)'s orbitals in that basis, with their binding energies from PySCF's G₀W₀ (density-fitted, by analytic continuation), and with no level moved. Each estimates a band of the photoelectron spectrum, without spin–orbit coupling, though beyond about 20 eV a real band often breaks up into satellites. Levels that DFT puts deeper than 40 eV only keep DFT's energies, and are marked so. A level's make-up is Löwdin's, in the free atoms' orbitals. Each spin has levels of its own, which only roughly stand for the ion's multiplets.", "dipole_and_polarisability": "ωB97M-V without its VV10 term, in PySCF, with all electrons in x2c-TZVPPall and diffuse functions. The polarisability is the electronic part alone, from the dipole in small static fields."}, "checks_against_measurements": ["On 1 measured peak cross section of a transition metal's compound, BEB on Hartree–Fock's levels is off by 0.30 Å² (2.0%), but that is too few to judge. BEB on G₀W₀'s levels is off by 9.7%.", "The rates, and the cross sections away from the peak, aren't checked.", "On 23 measured first photoelectron bands of transition metals' compounds (mostly closed shells), G₀W₀ is off by a mean of 0.25 eV (2.6%) and at most 0.7 eV, which passes the limit of 5% that was set beforehand. Their deeper levels aren't checked.", "On 16 measured polarisabilities (of hydrides, halides, three metallocenes and OsO4), ωB97M-V is off by a mean of 0.31 Å³ (3.6%), which passes the limit of 6% that was set beforehand, as do its trends. It had no case like this one, so this counts as unchecked."], "vertical_ionisation_energy_eV": {"ωB97M-V": 6.51, "PBE0-D3(BJ)": 6.65, "r²SCAN-D4": 6.71, "B2GP-PLYP-D3(BJ)": 6.49, "CCSD(T)": 6.57}, "Hartree–Fock_orbitals_[binding_eV,kinetic_eV,electrons]": [[6.4, 12.9, 1, "moved to the ionisation energy"], [9.7, 37.8, 1], [10.1, 39.4, 1], [11.2, 101.6, 1], [11.8, 121.7, 1], [12.3, 120.1, 1], [13.5, 45.2, 1], [14.3, 61.7, 1], [16.3, 34.6, 1], [16.5, 38.8, 1], [28.8, 50.2, 2], [49.6, 73.7, 2], [51.1, 73.1, 1], [57.4, 74.2, 2], [58.0, 74.2, 1], [83.2, 40.5, 1], [89.5, 40.7, 1], [421.4, 601.9, 2]], "BEB_cross_section_Å²": {"8 eV": 0.47, "10 eV": 1.05, "12 eV": 1.75, "15 eV": 2.76, "20 eV": 4.19, "30 eV": 5.84, "50 eV": 6.91, "70 eV": 7.04, "100 eV": 6.76, "200 eV": 5.4, "500 eV": 3.25, "1000 eV": 2.0}, "its_peak": {"eV": 66, "Å²": 7.05}, "BEB_rate_coefficient_for_Maxwellian_electrons_m³_per_s": {"kT = 2 eV": {"value": 1.2e-15, "with_the_methods'_highest_and_lowest_ionisation_energies": [1e-15, 1.2e-15]}, "kT = 3 eV": {"value": 5.2e-15, "with_the_methods'_highest_and_lowest_ionisation_energies": [4.7e-15, 5.2e-15]}, "kT = 5 eV": {"value": 2e-14, "with_the_methods'_highest_and_lowest_ionisation_energies": [1.9e-14, 2e-14]}, "kT = 10 eV": {"value": 6.9e-14, "with_the_methods'_highest_and_lowest_ionisation_energies": [6.7e-14, 7e-14]}}, "on_G₀W₀'s_levels": {"G₀W₀_levels_[binding_eV,kinetic_eV,electrons,make-up]": [[6.6, 30.9, 1, "74% V 4s, 22% V 3d"], [7.4, 114.2, 2, "96% V 3d"], [7.7, 117.5, 1, "94% V 3d"], [9.1, 42.4, 2, "88% N 2p"], [12.4, 49.8, 2, "70% N 2p"], [15.4, 36.0, 2, "64% N 2p, 32% H 1s"], [25.1, 51.1, 2, "62% N 2s, 30% H 1s"], [43.9, 73.2, 2, "100% V 3p", "DFT's"], [45.3, 72.5, 1, "98% V 3p", "DFT's"], [48.0, 73.6, 3, "99% V 3p", "DFT's"], [72.0, 40.2, 1, "99% V 3s", "DFT's"], [75.3, 40.5, 1, "99% V 3s", "DFT's"], [390.5, 601.4, 2, "100% N 1s", "DFT's"]], "BEB_cross_section_Å²": {"8 eV": 0.329, "10 eV": 1.1, "12 eV": 1.94, "15 eV": 3.14, "20 eV": 4.8, "30 eV": 6.76, "50 eV": 8.16, "70 eV": 8.43, "100 eV": 8.18, "200 eV": 6.62, "500 eV": 4.0, "1000 eV": 2.46}, "its_peak": {"eV": 70, "Å²": 8.43}, "BEB_rate_coefficient_for_Maxwellian_electrons_m³_per_s": {"kT = 2 eV": 1.2e-15, "kT = 3 eV": 5.5e-15, "kT = 5 eV": 2.2e-14, "kT = 10 eV": 8e-14}, "agreement": "Its first level, at 6.57 eV, is 1% above ωB97M-V's vertical ionisation energy. Its peak is 20% above that on Hartree–Fock's levels, and its rate at kT = 3 eV is 6% above theirs."}, "in_ωB97M-V": {"dipole_moment_D": 1.09, "mean_polarisability_Å³": 13.6}, "atoms_in_ωB97X-D3(BJ)_Å": "V 0.000 0.000 0.000; N 0.971 -0.616 1.485; H 1.675 -0.092 1.991; H 0.878 -1.529 1.915", "run_times": ["ωB97X-D3(BJ) relaxations of a neutral species, with its vibrations, and its single points in four functionals and with spin–orbit coupling, and its ions at that structure, its Hartree–Fock orbitals and its dipole in small fields, in PySCF (4 atoms): 558 s on 4 vCPUs (AMD EPYC).", "ωB97X-D3(BJ) single points of a neutral and its cation, with the neutral's Hartree–Fock orbitals and G0W0 levels, in PySCF (4 atoms): 29 s on 4 vCPUs (AMD EPYC)."]}